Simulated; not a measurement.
{"formula": "Ca3Pd8Ag", "space_group": "R3m", "property": "relaxed structure and formation energy", "method": {"name": "r²SCAN", "program": "dft", "known_error": "On alloys and other crystals with few anions or none in our tests, it missed measured formation enthalpies by 0.05 eV per atom and volumes by 1.5% on average. Its competing phases and elements may have used any of our builds. Put on one zero, their energies agreed within 0.13 meV per atom in nine of ten, but about one magnetic run in fifty ended in another state."}, "notes": ["A learned potential took the relaxation's first steps, and DFT finished it. No distortion of lower symmetry was looked for, except any that an order of spins or orbitals brings, so the crystal may be unstable against one.", "The hull is built from a list of measured and predicted phases of these elements, in the same method. Most of those were relaxed by a learned potential and then loosely by DFT, which in a few left the potential's cell as it was.", "In our tests the cohesive energies of 22 transition metals missed by 0.4 eV per atom on average, and a compound carries its elements' errors in proportion.", "The states at the Fermi level are averaged over about 0.1 eV.", "A label such as Ca1 counts that element's sites, in the structure's order.", "The formation energy is relative to fcc Ca, fcc Pd (ferromagnetic in r²SCAN, unlike the real metal; the moments lower that metal by about 10 meV per Pd atom) and fcc Ag.", "Our list of phases has no other structure of this formula, so none was compared."], "values": {"formation_energy_eV_per_atom": -0.566, "energy_above_hull_meV_per_atom": 0, "cohesive_energy_eV_per_atom": 4.06, "band_gap_eV": 0.0, "states_at_fermi_level_per_eV_per_atom": 0.54, "unenhanced_sommerfeld_coefficient_mJ_per_K2_per_mol_of_atoms": 1.27, "density_g_per_cm3": 8.2, "volume_Å3_per_atom": 18.22, "magnetic_order": "none", "dimensions_of_bonding": 3, "is_polar": true, "nearest_neighbours_Å": {"Pd–Pd": 2.67, "Ca–Pd": 3.02, "Pd–Ag": 3.04}, "neighbours": {"Ca1": "12 Pd (3 at 3.02, 3 at 3.13 and 6 at 3.21 Å), 3 Ag at 3.21 Å and 1 Ca at 3.40 Å", "Ca2": "12 Pd (6 at 3.14, 3 at 3.15 and 3 at 3.18 Å) and 4 Ca (3 at 3.37 and 1 at 3.40 Å)", "Ca3": "12 Pd (6 at 3.05, 3 at 3.19 and 3 at 3.34 Å), 1 Ag at 3.19 Å and 3 Ca at 3.37 Å", "Pd1": "6 Pd (3 at 2.67 and 3 at 2.68 Å), 3 Ca at 3.13 Å and 3 Ag at 3.13 Å [icosahedron]", "Pd2": "6 Pd at 2.69 Å and 6 Ca (3 at 3.15 and 3 at 3.19 Å) [icosahedron]", "Pd3": "6 Pd (3 at 2.68 and 3 at 2.69 Å), 1 Ag at 3.04 Å and 5 Ca (2 at 3.14, 2 at 3.21 and 1 at 3.34 Å) [icosahedron]", "Pd4": "6 Pd (1 at 2.67, 2 at 2.68 and 3 at 2.69 Å), 4 Ca (1 at 3.02, 2 at 3.05 and 1 at 3.18 Å) and 2 Ag at 3.20 Å [icosahedron]", "Ag": "12 Pd (3 at 3.04, 3 at 3.13 and 6 at 3.20 Å) and 4 Ca (1 at 3.19 and 3 at 3.21 Å)"}, "lowest_mixture_of_other_formulas": [{"formula": "CaPd3", "space_group": "R-3m", "share_of_atoms": 0.556, "formation_energy_eV_per_atom": -0.571, "structure_is_by_analogy": true}, {"formula": "CaPd2", "space_group": "Fd-3m", "share_of_atoms": 0.333, "formation_energy_eV_per_atom": -0.716, "structure_is_from": "the Materials Project"}, {"formula": "PdAg3", "space_group": "P4/mmm", "share_of_atoms": 0.111, "formation_energy_eV_per_atom": -0.075, "structure_is_by_analogy": true}], "energy_above_that_mixture_meV_per_atom": -2}, "structure": {"cell": {"a": 5.366, "c": 26.297}, "sites": [["Ca", "3a", 0, 0, 0], ["Ca", "3a", 0, 0, 0.1293], ["Ca", "3a", 0, 0, 0.5131], ["Pd", "3a", 0, 0, 0.3175], ["Pd", "3a", 0, 0, 0.8176], ["Pd", "9b", 0.1669, 0.8331, 0.4005], ["Pd", "9b", 0.1669, 0.8331, 0.9014], ["Ag", "3a", 0, 0, 0.6343]], "relaxed_in": "r²SCAN", "before_relaxation": {"source": "a calculated one from the Open Quantum Materials Database", "space_group": "R3m", "cell": {"a": 5.4, "c": 26.442}, "sites": [["Ca", "3a", 0, 0, 0], ["Ca", "3a", 0, 0, 0.1294], ["Ca", "3a", 0, 0, 0.5131], ["Pd", "3a", 0, 0, 0.3176], ["Pd", "3a", 0, 0, 0.8178], ["Pd", "9b", 0.1668, 0.8332, 0.4008], ["Pd", "9b", 0.1669, 0.8331, 0.9013], ["Ag", "3a", 0, 0, 0.634]]}}, "notes_on_the_results": {"notes": ["The relaxed crystal is itself among the listed phases, one from OQMD.", "No lower state came from starting with parallel spins."]}, "run_times": {"relaxation_and_ground_state": ["The learned potential PET-MAD, first guess at the structure, which DFT may not use (12 atoms): 17 s on 4 vCPUs (AMD EPYC).", "r²SCAN single point, 5 runs (12 atoms): from 15 s (49 k-points, spin-polarised) to 38 s (196 k-points, spin-polarised, light settings) on 4 vCPUs (AMD EPYC), summing to 2.2 min.", "r²SCAN relaxation (12 atoms, 196 k-points, 4 steps): 10 s on 16 vCPUs (AMD EPYC).", "r²SCAN single point with band energies (12 atoms, 242 k-points, bands at 98 k-points): 16 s on 16 vCPUs (AMD EPYC).", "Together these used 17 vCPU-minutes."]}}